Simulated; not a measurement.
{"material": "amorphous SiO₂/largely crystalline HfO₂ with an oxide layer of 75% Ge and 25% Ba", "family": "dipole layers between amorphous silica and largely crystalline hafnia", "design": {"dopant": "Ba", "codopant": "Ge", "share": 75}, "added_cations_1e14_per_cm2": {"Ba": 1.81, "Ge": 5.44}, "method": "Learned potentials made this structure. NEP89 quenched the two films, and PET-MAD relaxed them, and then, with every mass set to 25 u, melted the middle of the stack at 5000 K, held it at 3200 K for 4.5 ps, cooled it to 1400 K in 9 ps and then to 100 K, and relaxed it. r²SCAN at 500 eV (PAW, Γ point, dipole correction) then relaxed it for up to 12 steps, towards 0.12 eV/Å. Atoms tagged 0 stayed where the potentials put them, and those tagged 2 moved as one body. The undoped stacks' and crystalline oxides' values were calculated beforehand in the DFT code, with the same PAW files. A threshold shift is the vacuum step of a blank, which is the same stack with a layer of HfO₂, less this stack's.", "check_against_measurements": "This method missed its check: for six elements, differences between mean shifts were 0.32 V off, where 0.25 was allowed and predicting no change gives 0.44. That supports a large change's direction, and not its size. The other quantities are unchecked. No measured shift was compared for Ba. No measured shift was compared for Ge.", "limits": "There is no silicon channel, gate metal or fixed charge, and the layer was put at the interface by hand. The potentials have no explicit long-range electrostatics. PET-MAD's energies favour large dipoles more than r²SCAN's do, so it probably exaggerates differences between layers. The slab's free faces can set its gap. The melt's height is fixed by an assumed volume for each oxide, which the added thickness mostly repeats.", "note": "This is one small glass. Its step scatters from glass to glass by 0.6 to 1.2 V, depending on the layer, so only the mean of many is a prediction. A state's shares are as the DFT code divides it among the atoms, and another division would give other shares.", "zero_of_the_shifts": "The blank only adds HfO₂ to HfO₂, which should shift nothing, yet its vacuum step lies 0.26 ± 0.05 V from that of the stack with no layer, for an unknown cause. So the zero of these shifts is unsure by about that much, and those from the blank were mostly more negative than the measured ones.", "threshold_shift_of_all_cells_V": {"mean": -0.513, "standard_error": 0.077, "cells": 126, "mean_from_the_stack_with_no_layer": -0.243}, "r2SCAN": {"vacuum_step_hafnia_less_silica_eV": -0.316, "slab_gap_eV": 3.84, "highest_filled_state_shares": {"O": 0.95, "Si": 0.0, "Hf": 0.0, "Ge": 0.04, "Ba": 0.01}, "lowest_empty_state_shares": {"O": 0.64, "Si": 0.05, "Hf": 0.07, "Ge": 0.2, "Ba": 0.04}, "threshold_shift_V": -1.177, "largest_force_left_eV_per_angstrom": 0.071, "dopants": {"Ba": {"effective_coordination_number": 3.93, "oxygen_bond_angstrom": 2.64, "share_of_its_oxygens_on_Si": 0.0, "share_of_its_oxygens_on_Hf": 0.43}, "Ge": {"effective_coordination_number": 4.06, "oxygen_bond_angstrom": 1.788, "share_of_its_oxygens_on_Si": 0.0, "share_of_its_oxygens_on_Hf": 0.67}}, "Si_O_Si_bridges": 48, "oxygens_on_one_Si": 0, "O_O_bonds": 0}, "HSE06_on_that_structure": {"vacuum_step_hafnia_less_silica_eV": -0.4, "slab_gap_eV": 4.906}, "structure_from_the_learned_potentials": {"cell_angstrom": [10.5, 10.5, 29.0], "elements": "O Si Si O O Si Si O O Si O O Si O O O O O Si O O O O O O O O O Si O O Si O O O Si Si O O O Si O O O Si O O Si O O Si Si Si O Si O O O O Si O O Si Si Si O Si Si O O O O Hf Hf O Hf Hf O O O Hf Hf O O O O O O O O O O Hf O O O Hf Hf Hf O O O O O O Hf O Hf O O O O O O O O O Hf Hf Hf O O O Hf O O O Hf O O Hf Hf Hf O O Hf O O Hf O O Hf O Hf O O Ge O O Ge O Ge Ba O Ba Ge O Ge O O O O O O Ge O", "tags": "1000101111101001001100001010101011101111000010000101110001101010001001101211121122121222121222211212211122211212112222212111111212112122221111221111111111111111111111", "positions_angstrom": [[10.264, 0.083, 9.828], [2.773, 7.508, 5.929], [5.548, 6.995, 6.733], [3.584, 1.217, 7.674], [2.552, 1.389, 10.011], [3.217, 6.475, 8.439], [10.345, 5.018, 10.448], [5.915, 2.971, 16.162], [4.372, 10.061, 9.797], [4.589, 9.764, 11.406], [8.222, 2.537, 9.05], [2.497, 7.604, 7.528], [2.424, 1.337, 11.623], [8.548, 8.969, 5.771], [0.393, 4.509, 6.508], [10.307, 8.991, 11.984], [6.854, 7.806, 7.245], [10.115, 5.268, 8.871], [3.931, 1.024, 9.212], [4.415, 8.181, 11.77], [9.142, 8.653, 8.341], [6.147, 5.694, 5.972], [2.276, 0.732, 5.542], [8.913, 0.657, 7.308], [1.332, 4.444, 10.758], [10.33, 0.14, 5.164], [0.885, 0.959, 12.07], [8.212, 4.478, 7.215], [10.198, 0.007, 11.451], [4.796, 1.503, 5.392], [9.158, 4.039, 10.983], [2.027, 4.667, 6.461], [3.062, 6.795, 9.979], [8.718, 0.345, 12.034], [5.135, 2.046, 9.615], [0.05, 9.358, 8.762], [5.276, 3.66, 9.387], [3.46, 0.195, 12.164], [6.098, 10.22, 11.804], [1.892, 7.603, 12.094], [6.69, 4.342, 6.672], [7.545, 0.778, 5.048], [4.416, 7.71, 5.777], [2.776, 3.269, 6.052], [7.312, 0.601, 11.22], [5.593, 3.934, 7.814], [2.401, 5.958, 5.494], [9.656, 5.201, 7.323], [9.346, 6.672, 6.712], [7.217, 2.2, 11.452], [8.824, 0.057, 5.776], [2.857, 4.243, 11.302], [0.552, 7.788, 11.219], [0.845, 8.291, 9.696], [1.202, 10.078, 5.869], [2.55, 5.073, 7.95], [4.798, 6.534, 8.093], [10.184, 6.441, 11.191], [3.892, 4.178, 10.036], [6.364, 1.635, 5.805], [6.565, 4.285, 10.168], [6.475, 1.238, 7.387], [7.831, 3.304, 10.437], [3.366, 1.736, 6.159], [7.773, 1.135, 8.37], [0.888, 9.844, 7.46], [3.292, 7.022, 11.553], [8.456, 7.984, 7.037], [6.737, 3.186, 5.56], [3.44, 5.516, 12.159], [7.455, 0.185, 9.647], [1.851, 8.677, 5.276], [4.649, 3.099, 19.883], [4.576, 2.192, 23.526], [7.581, 2.523, 17.923], [8.015, 3.472, 19.79], [1.04, 8.637, 19.794], [2.825, 1.043, 23.95], [1.33, 2.015, 17.965], [7.379, 7.717, 18.292], [2.823, 10.109, 22.423], [6.328, 10.108, 22.421], [1.308, 8.003, 15.088], [4.576, 3.445, 21.945], [5.971, 5.366, 16.748], [6.328, 8.735, 23.891], [9.826, 8.734, 23.902], [8.087, 8.697, 21.94], [3.584, 9.165, 18.184], [2.824, 6.296, 23.952], [6.283, 9.7, 20.085], [4.576, 0.72, 22.136], [9.823, 4.854, 22.427], [8.075, 5.972, 22.132], [6.327, 1.043, 23.949], [2.745, 9.97, 20.299], [8.222, 8.8, 19.716], [4.575, 7.442, 23.523], [2.96, 5.952, 18.756], [1.068, 8.696, 21.94], [8.078, 3.447, 21.943], [9.922, 9.807, 20.396], [1.369, 7.33, 18.074], [6.311, 4.496, 20.267], [1.075, 0.723, 22.134], [2.822, 4.856, 22.43], [4.574, 5.97, 22.137], [1.132, 3.234, 19.73], [4.923, 6.911, 18.989], [6.327, 3.484, 23.898], [2.804, 2.082, 20.027], [8.078, 0.723, 22.131], [3.302, 3.941, 15.478], [6.483, 1.994, 20.158], [1.074, 3.445, 21.947], [2.821, 8.735, 23.891], [6.325, 6.294, 23.95], [8.078, 2.19, 23.525], [6.325, 4.856, 22.427], [5.75, 7.418, 17.091], [4.577, 8.695, 21.94], [8.332, 4.798, 18.086], [2.704, 7.363, 20.227], [2.79, 0.662, 18.469], [9.331, 6.981, 13.993], [9.821, 4.603, 20.22], [9.827, 6.418, 16.394], [8.077, 7.442, 23.523], [9.804, 7.408, 19.675], [9.821, 3.482, 23.901], [6.582, 0.8, 18.518], [2.624, 8.317, 16.54], [1.072, 7.443, 23.524], [9.823, 2.104, 19.426], [9.822, 6.291, 23.952], [9.826, 10.104, 22.425], [9.825, 1.039, 23.952], [1.073, 5.971, 22.136], [4.372, 8.542, 19.914], [9.778, 1.099, 16.361], [2.874, 4.589, 20.338], [10.036, 5.906, 18.403], [2.825, 3.485, 23.902], [1.075, 2.189, 23.529], [4.658, 1.475, 18.429], [2.8, 2.837, 12.162], [4.835, 10.248, 15.764], [8.472, 10.4, 18.41], [4.118, 4.178, 18.213], [0.417, 6.563, 14.762], [4.472, 8.482, 15.614], [7.283, 3.963, 16.785], [1.239, 2.728, 15.199], [0.89, 10.05, 18.25], [8.176, 9.999, 15.032], [8.363, 6.28, 15.292], [8.133, 4.534, 15.316], [10.112, 0.914, 18.048], [7.127, 7.446, 15.535], [5.853, 0.351, 14.568], [1.185, 4.761, 18.353], [0.913, 5.042, 14.305], [3.165, 0.2, 16.26], [3.586, 6.603, 16.887], [4.604, 4.117, 16.486], [6.006, 9.87, 17.123]]}, "structure_after_r2SCAN": {"cell_angstrom": [10.5, 10.5, 29.0], "elements": "O Si Si O O Si Si O O Si O O Si O O O O O Si O O O O O O O O O Si O O Si O O O Si Si O O O Si O O O Si O O Si O O Si Si Si O Si O O O O Si O O Si Si Si O Si Si O O O O Hf Hf O Hf Hf O O O Hf Hf O O O O O O O O O O Hf O O O Hf Hf Hf O O O O O O Hf O Hf O O O O O O O O O Hf Hf Hf O O O Hf O O O Hf O O Hf Hf Hf O O Hf O O Hf O O Hf O Hf O O Ge O O Ge O Ge Ba O Ba Ge O Ge O O O O O O Ge O", "tags": "1000101111101001001100001010101011101111000010000101110001101010001001101211121122121222121222211212211122211212112222212111111212112122221111221111111111111111111111", "positions_angstrom": [[10.266, 0.088, 9.815], [2.773, 7.508, 5.929], [5.548, 6.995, 6.733], [3.584, 1.217, 7.674], [2.548, 1.43, 10.005], [3.217, 6.475, 8.439], [10.356, 5.035, 10.452], [5.938, 2.941, 16.127], [4.358, 10.081, 9.795], [4.58, 9.793, 11.408], [8.232, 2.537, 9.041], [2.497, 7.604, 7.528], [2.417, 1.372, 11.619], [8.548, 8.969, 5.771], [0.393, 4.509, 6.508], [10.342, 9.016, 11.98], [6.854, 7.806, 7.245], [10.115, 5.268, 8.871], [3.925, 1.046, 9.219], [4.412, 8.211, 11.761], [9.142, 8.653, 8.341], [6.147, 5.694, 5.972], [2.276, 0.732, 5.542], [8.913, 0.657, 7.308], [1.352, 4.489, 10.759], [10.33, 0.14, 5.164], [0.874, 1.002, 12.044], [8.212, 4.478, 7.215], [10.201, 0.024, 11.443], [4.796, 1.503, 5.392], [9.183, 4.035, 10.978], [2.027, 4.667, 6.461], [3.072, 6.81, 9.974], [8.718, 0.341, 12.018], [5.137, 2.061, 9.616], [0.05, 9.358, 8.762], [5.286, 3.673, 9.394], [3.44, 0.218, 12.15], [6.088, 10.25, 11.789], [1.895, 7.596, 12.084], [6.69, 4.342, 6.672], [7.545, 0.778, 5.048], [4.416, 7.71, 5.777], [2.776, 3.269, 6.052], [7.314, 0.611, 11.218], [5.593, 3.934, 7.814], [2.401, 5.958, 5.494], [9.656, 5.201, 7.323], [9.346, 6.672, 6.712], [7.231, 2.21, 11.441], [8.824, 0.057, 5.776], [2.872, 4.271, 11.313], [0.558, 7.8, 11.216], [0.853, 8.293, 9.687], [1.202, 10.078, 5.869], [2.55, 5.073, 7.95], [4.798, 6.534, 8.093], [10.172, 6.464, 11.174], [3.908, 4.202, 10.04], [6.364, 1.635, 5.805], [6.589, 4.293, 10.151], [6.475, 1.238, 7.387], [7.852, 3.312, 10.431], [3.366, 1.736, 6.159], [7.773, 1.135, 8.37], [0.888, 9.844, 7.46], [3.305, 7.04, 11.552], [8.456, 7.984, 7.037], [6.737, 3.186, 5.56], [3.476, 5.539, 12.157], [7.455, 0.189, 9.643], [1.851, 8.677, 5.276], [4.672, 3.042, 19.892], [4.597, 2.122, 23.539], [7.567, 2.464, 17.935], [8.034, 3.418, 19.799], [1.056, 8.57, 19.814], [2.846, 0.974, 23.963], [1.349, 1.949, 18.004], [7.388, 7.672, 18.298], [2.843, 10.04, 22.436], [6.349, 10.038, 22.434], [1.341, 7.922, 15.089], [4.596, 3.375, 21.957], [6.004, 5.314, 16.785], [6.348, 8.666, 23.904], [9.846, 8.665, 23.915], [8.107, 8.627, 21.952], [3.626, 9.11, 18.196], [2.844, 6.227, 23.964], [6.3, 9.635, 20.094], [4.596, 0.651, 22.148], [9.844, 4.785, 22.44], [8.096, 5.903, 22.144], [6.347, 0.974, 23.962], [2.765, 9.899, 20.308], [8.243, 8.73, 19.73], [4.596, 7.373, 23.536], [2.985, 5.889, 18.765], [1.088, 8.627, 21.952], [8.098, 3.377, 21.955], [9.945, 9.739, 20.401], [1.39, 7.268, 18.085], [6.333, 4.441, 20.266], [1.095, 0.654, 22.147], [2.843, 4.786, 22.442], [4.595, 5.9, 22.149], [1.152, 3.174, 19.749], [4.942, 6.85, 19.003], [6.348, 3.415, 23.91], [2.826, 2.022, 20.049], [8.098, 0.654, 22.144], [3.338, 3.933, 15.451], [6.504, 1.934, 20.181], [1.095, 3.376, 21.96], [2.842, 8.666, 23.904], [6.346, 6.225, 23.963], [8.098, 2.121, 23.538], [6.346, 4.787, 22.439], [5.765, 7.36, 17.096], [4.597, 8.626, 21.952], [8.373, 4.725, 18.084], [2.725, 7.297, 20.236], [2.817, 0.61, 18.5], [9.354, 6.912, 13.984], [9.849, 4.543, 20.226], [9.856, 6.347, 16.387], [8.098, 7.373, 23.535], [9.82, 7.345, 19.669], [9.842, 3.413, 23.914], [6.592, 0.731, 18.558], [2.629, 8.266, 16.57], [1.093, 7.374, 23.537], [9.832, 2.041, 19.444], [9.843, 6.221, 23.965], [9.846, 10.035, 22.438], [9.846, 0.97, 23.965], [1.094, 5.902, 22.149], [4.39, 8.47, 19.932], [9.797, 1.054, 16.39], [2.899, 4.524, 20.339], [10.065, 5.842, 18.405], [2.846, 3.416, 23.915], [1.095, 2.12, 23.542], [4.682, 1.425, 18.443], [2.811, 2.863, 12.157], [4.821, 10.206, 15.76], [8.491, 10.33, 18.422], [4.143, 4.113, 18.206], [0.439, 6.492, 14.755], [4.482, 8.433, 15.641], [7.304, 3.906, 16.79], [1.254, 2.708, 15.334], [0.911, 9.978, 18.258], [8.126, 9.983, 15.122], [8.385, 6.223, 15.286], [8.156, 4.477, 15.317], [10.124, 0.837, 18.077], [7.159, 7.394, 15.552], [5.788, 0.29, 14.511], [1.205, 4.687, 18.351], [0.938, 4.982, 14.262], [3.151, 0.145, 16.283], [3.606, 6.553, 16.898], [4.633, 4.083, 16.475], [6.041, 9.869, 17.086]]}, "run_times": ["melt and quench of 2 cells with the learned potential PET-MAD, 64 runs (166 atoms): 2,185 to 6,612 s each on 4 vCPUs (AMD EPYC, Intel Xeon).", "r²SCAN relaxation, 128 runs (166 atoms): 106 to 1,053 s each on 16 vCPUs (AMD EPYC, Intel Xeon).", "HSE06 single point, 4 runs (166 atoms): 388 to 528 s each on 16 vCPUs (AMD EPYC)."]}